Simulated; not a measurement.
{"formula": "BaCu2S2", "space_group": "I4/mmm", "property": "electronic permittivity and Born charges", "method": {"name": "HSE06 perturbation theory, with the ions held, on the structure from r²SCAN", "program": "dft", "known_error": "In our tests of HSE06 on 19 crystals without moments, the electronic permittivity was typically 2% from the measured one, and at worst 35% too low."}, "notes": ["The indices and the reflectance, at normal incidence, hold well below the gap and above the vibrations, and the polarisability is by Clausius and Mossotti's relation. A single permittivity is a mean over directions, and the single index and the reflectance follow from the mean electronic permittivity. The principal indices are listed lowest first, and the birefringence is their spread.", "Tensors have x along a and y in the plane of a and b, and a Born tensor is that of the atom at its site's listed position, with a row for each direction of the field.", "The structure's stability wasn't tested in HSE06.", "The remaining notes are on the crystal's structure and ground state.", "A real form can lie above another if it is made at high pressure or temperature. DFT can also misrank two forms, as r²SCAN puts rutile above anatase, and hcp Co above bcc.", "r²SCAN puts Cu's and Ag's filled d levels too high, so such a compound's gap is typically 0.6 to 1.1 eV too narrow, and can close."], "caution": "Some of these results are doubtful; see the notes after them.", "structure": {"cell": {"a": 3.888, "c": 12.639}, "sites": [["Ba", "2a", 0, 0, 0], ["Cu", "4d", 0, 0.5, 0.25], ["S", "4e", 0, 0, 0.3599]], "relaxed_in": "r²SCAN", "starting_structure": "a calculated one from the Materials Project"}, "values": {"electronic_permittivity": 6.99, "refractive_index": 2.64, "principal_refractive_indices": [2.615, 2.659, 2.659], "birefringence": 0.044, "reflectance_below_the_gap": 0.204, "electronic_polarisability_Å3_per_formula_unit": 15.2, "electronic_permittivity_tensor": [[7.07, 0, 0], [0, 7.07, 0], [0, 0, 6.84]], "born_charges_e": [{"site": "Ba", "mean": 3.31, "tensor": [[3.06, 0, 0], [0, 3.06, 0], [0, 0, 3.8]]}, {"site": "Cu", "mean": 0.82, "tensor": [[0.98, 0, 0], [0, 0.98, 0], [0, 0, 0.49]]}, {"site": "S", "mean": -2.47, "tensor": [[-2.51, 0, 0], [0, -2.51, 0], [0, 0, -2.39]]}]}, "ground_state": {"method": "r²SCAN", "program": "dft", "energy_above_hull_meV_per_atom": 19, "magnetic_order": "none"}, "notes_on_the_results": {"notes": ["Where the gap without exact exchange is narrow or closed, as it is here, HSE06's electronic permittivity can be far off.", "The remaining notes are on the crystal's structure and ground state.", "The crystal lies 19 meV per atom above another structure of this formula, one from our own calculations in space group P2_1/c.", "Another structure of this formula, a measured one (COD 1521193) in space group Pnma, lies 9 meV per atom below the crystal."]}, "run_times": {"this_property": ["HSE06 single point (5 atoms, 100 k-points): 15 s on 16 vCPUs (AMD EPYC).", "HSE06 DFPT permittivity and Born charges with their ground state (5 atoms, 100 k-points, 240-point k-mesh for the field's response in a reduced basis, 1,008-point k-mesh for the sum of the electric susceptibility, 3×3×3 k-mesh for the exact exchange in that response): 5.8 min on 32 vCPUs (AMD EPYC).", "Together these used 3.2 vCPU-hours."]}}